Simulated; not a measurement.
{"formula": "Ca(OH)2", "space_group": "P2_1/c", "property": "Seebeck coefficient against doping and temperature", "of": {"carriers": "electrons"}, "method": {"name": "Boltzmann equation at a constant relaxation time, on HSE06's bands with spin–orbit coupling, as our own script fitted them to its levels and r²SCAN's", "program": "The DFT code and BoltzTraP2 26.3.1", "known_error": "In our only tests with gaps over 1 eV in r²SCAN, on three oxides and TiCoSb, whose gaps reach 2.2 eV, it fell short of all 14 measured coefficients, typically by a third."}, "notes": ["BoltzTraP2 interpolated the bands from 232 k-points that symmetry leaves distinct, and misses further points near the edges by about 1 meV.", "Each mass is that of one parabolic band with as many electrons and the same conductivity or Seebeck coefficient.", "The values without an axis are for grains of all orientations side by side. In so low a symmetry the axes are the conductivity's principal ones, which are found anew at each doping and temperature.", "While one sign of carrier conducts, the coefficient depends on how the relaxation time changes with energy, and not on its length. The second set of values has scattering in proportion to the density of states, which in doped crystals missed measurements by more, nearly always falling short, and sometimes had the wrong sign.", "The highest power factor is sought among the dopings of 10¹⁷ to 10²¹ per cm³ that give the coefficient the carriers' own sign, and leave the Fermi level within 0.5 eV of the gap.", "Doping only moves the Fermi level in the static crystal's bands, which is crude at 10²¹ per cm³. Phonon drag and polarons are left out, and whether the crystal can be so doped or so heated isn't calculated.", "The remaining notes are on the crystal's structure and ground state.", "A real form can lie above another if it is made at high pressure or temperature. DFT can also misrank two forms, as r²SCAN puts rutile above anatase, and hcp Co above bcc.", "The gap in r²SCAN is typically 20 to 30% too narrow, by our tests."], "caution": "Some of these results are doubtful; see the notes after them.", "values": {"net_doping_per_cm3": [1e+18, 1e+19, 1e+20, 1e+21], "seebeck_coefficient_microvolt_per_K": {"300 K": [-399, -209, -66, null], "600 K": [-490, -294, -121, null], "900 K": [-543, -346, -163, null]}, "seebeck_coefficient_with_scattering_by_density_of_states_microvolt_per_K": {"300 K": [-350, -166, -43, null], "600 K": [-440, -247, -85, null], "900 K": [-493, -297, -120, null]}, "seebeck_coefficient_by_axis_microvolt_per_K": {"best conducting": {"300 K": [-400, -209, -67, null], "600 K": [-490, -295, -122, null], "900 K": [-544, -347, -164, null]}, "second": {"300 K": [-399, -209, -67, null], "600 K": [-490, -294, -122, null], "900 K": [-543, -347, -164, null]}, "third": {"300 K": [-399, -208, -66, null], "600 K": [-489, -293, -120, null], "900 K": [-542, -345, -162, null]}}, "conductivity_over_relaxation_time_1e18_per_ohm_m_s": {"300 K": [0.058, 0.57, 5.5, null], "600 K": [0.056, 0.56, 5.4, null], "900 K": [0.054, 0.54, 5.3, null]}, "conductivity_over_relaxation_time_by_axis_1e18_per_ohm_m_s": {"best conducting": {"300 K": [0.06, 0.6, 5.8, null], "600 K": [0.059, 0.58, 5.7, null], "900 K": [0.057, 0.57, 5.6, null]}, "second": {"300 K": [0.06, 0.59, 5.7, null], "600 K": [0.058, 0.58, 5.6, null], "900 K": [0.056, 0.56, 5.5, null]}, "third": {"300 K": [0.053, 0.53, 5.0, null], "600 K": [0.052, 0.51, 4.9, null], "900 K": [0.05, 0.5, 4.8, null]}}, "fermi_level_above_the_conduction_band_bottom_eV": {"300 K": [-0.05, 0.02, 0.15, null], "600 K": [-0.16, -0.04, 0.14, null], "900 K": [-0.3, -0.11, 0.12, null]}, "conductivity_mass_in_electron_masses": {"300 K": [0.49, 0.49, 0.51, null], "600 K": [0.5, 0.5, 0.52, null], "900 K": [0.52, 0.52, 0.53, null]}, "seebeck_mass_in_electron_masses": {"300 K": [0.48, 0.48, 0.49, null], "600 K": [0.48, 0.49, 0.49, null], "900 K": [0.49, 0.49, 0.5, null]}, "highest_power_factor_over_relaxation_time_1e10_W_per_m_K2_s": {"300 K": 2.9, "600 K": 8.0, "900 K": 14}, "doping_at_that_power_factor_per_cm3": {"300 K": 3e+19, "600 K": 8e+19, "900 K": 2e+20}, "seebeck_coefficient_at_that_power_factor_microvolt_per_K": {"300 K": -129, "600 K": -136, "900 K": -134}, "gap_of_these_bands_eV": 6.3}, "structure": {"cell": {"a": 5.416, "b": 6.056, "c": 5.969, "beta": 104.41}, "sites": [["Ca", "4e", 0.1873, 0.0701, 0.3122], ["O", "4e", 0.0928, 0.739, 0.5051], ["O", "4e", 0.4267, 0.1224, 0.7213], ["H", "4e", 0.2747, 0.723, 0.5767], ["H", "4e", 0.3677, 0.5002, 0.2976]], "relaxed_in": "r²SCAN", "starting_structure": "a calculated one from the Materials Project"}, "ground_state": {"method": "r²SCAN", "program": "dft", "energy_above_hull_meV_per_atom": 20, "magnetic_order": "none"}, "notes_on_the_results": {"notes": ["The bands are r²SCAN's, corrected by a fit to HSE06's own levels at 41 k-points. Near the edges the fit misses a point that is left out of it by about 2 meV, on average.", "The bands have a gap of 6.30 eV, against a gap of 5.17 eV in r²SCAN with spin–orbit coupling.", "Within 0.3 eV of their bottom, the conduction bands have minima at Γ (one valley).", "A null Seebeck coefficient at one doping is where the Fermi level would lie over 0.5 eV beyond the gap, which wasn't calculated.", "The remaining notes are on the crystal's structure and ground state.", "The crystal lies 20 meV per atom above another structure of this formula, a measured one (COD 1001769) in space group P-3m1."]}, "run_times": {"this_property": ["r²SCAN+SOC single point with band energies, 5 runs (20 atoms, 48 k-points): from 10 s (bands at 41 k-points) to 27 s (bands at 83 k-points) on 16 vCPUs, summing to 1.8 min.", "Gaussian-process model of a hybrid's correction to the bands, 3 runs: 2 s each on 4 vCPUs (AMD EPYC), summing to 6 s.", "HSE06+SOC single point with band energies, 2 runs (20 atoms, 3×3×3 k-mesh, light settings): 37 s (bands at 13 k-points) and 86 s (bands at 18 k-points) on 16 vCPUs.", "BoltzTraP2, band interpolation and Boltzmann transport (20 atoms, 13 bands, 232 irreducible k-points): 8 s on 4 vCPUs (AMD EPYC).", "BoltzTraP2, band interpolation and search for valleys (20 atoms, 13 bands, 232 irreducible k-points): 3 s on 4 vCPUs (AMD EPYC).", "Together these used 62 vCPU-minutes."]}}